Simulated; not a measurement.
{"formula": "CaMn4Sn6", "space_group": "I-42m", "property": "Bader charges", "method": {"name": "r²SCAN, with Bader's analysis of the density", "program": "our DFT code", "known_error": "In our tests on over 100 crystals, our DFT code's and VASP's mean charges of an element differed by 0.01 e in the median, and by about 0.3 e at most, in perchlorates, where our DFT code's match a calculation with all the electrons."}, "notes": ["Sites are numbered by element in the order of the structure's list, and are given only where an element's atoms differ by 0.05 e or more.", "A Bader charge is not an oxidation state: in a salt it's usually smaller, and in an alloy it also counts how the atoms share the space.", "Our own script averages the atoms' charges, and gives any maximum of the density on a bond between two like atoms of a non-metal or metalloid to those atoms.", "Electrons between the atoms, as in an electride, count as an atom's unless the density has a maximum there.", "The values leave out spin–orbit coupling.", "The remaining notes are on the crystal's structure and ground state.", "r²SCAN puts grey tin, the reference for Sn, about 0.1 eV per atom too far below white tin, the metal (against the real difference in Mehl et al., arXiv:2010.07168). So a metal's formation energy can be about 0.1 eV too high for each Sn atom, as our fit to measured intermetallics also finds, with a wide scatter. That changes its energy above the hull only where elemental Sn is a competing phase.", "r²SCAN can give a metal moments that are too large, or that the real one lacks, and can choose the wrong order.", "r²SCAN's large moments on Mn made several metals' volumes over 5% too large in our tests."], "caution": "The crystal's structure or ground state is in some doubt; see the notes after the results.", "values": {"mean_charges_e": {"Ca": 1.4, "Mn": 0.19, "Sn": -0.36}, "charges_of_unlike_sites_e": {"Sn1": -0.44, "Sn2": -0.32}, "mean_basin_volumes_Å3": {"Ca": 15.6, "Mn": 14.4, "Sn": 28.5}}, "structure": {"cell": {"a": 7.031, "c": 9.893}, "sites": [["Ca", "2a", 0, 0, 0], ["Mn", "8i", 0.1486, 0.1486, 0.4202], ["Sn", "4c", 0, 0.5, 0], ["Sn", "8i", 0.2, 0.2, 0.704]], "relaxed_in": "r²SCAN", "starting_structure": "a calculated one from the Open Quantum Materials Database"}, "ground_state": {"method": "r²SCAN", "program": "our DFT code", "energy_above_hull_meV_per_atom": 107, "magnetic_order": "antiferromagnetic"}, "notes_on_the_results": {"notes": ["The remaining notes are on the crystal's structure and ground state.", "In its magnetic order, a distortion shifts atoms by up to 0.06 Å, which is averaged out in the structure that is given."]}, "run_times": {"this_property": ["Our DFT code, r²SCAN single point with Bader charges (22 atoms, 192 k-points, spin-polarised): 3.1 min on 16 vCPUs (Intel Xeon)."]}}